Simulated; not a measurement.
{"formula": "Sc5Fe2Cu", "space_group": "I4/mcm", "property": "plasma frequency and Fermi velocity", "method": {"name": "r²SCAN", "program": "The DFT code and BoltzTraP2 26.3.1", "known_error": "In our tests on 28 metals, its plasma frequencies missed the measured ones by 13% in the median and were mostly too high, most of all in the magnets Fe and FeSn, at 1.7 and 2.6 times the measured."}, "notes": ["BoltzTraP2 interpolated the bands from 180 irreducible k-points. The sums over the Fermi surface are at 300 K, without spin–orbit coupling. The plasma frequency is Drude's, unscreened. All electrons are taken to have one mean free path λ, which isn't calculated. Correlations that make electrons heavier are left out.", "These are the figures of the magnetic order that is given, and can change much with that order.", "The remaining notes are on the crystal's structure and ground state.", "r²SCAN puts the magnetic metals Cr, Fe and Co too low in energy beside many of their compounds, so one that has been made can seem unstable, most of all where that element is among its competing phases.", "r²SCAN can give a metal moments that are too large, or that the real one lacks, and can choose the wrong order."], "caution": "The crystal's structure or ground state is in some doubt; see the notes after the results.", "values": {"plasma_frequency_eV": 1.98, "rms_fermi_velocity_1e5_m_per_s": 2.03, "resistivity_times_mean_free_path_1e-16_ohm_m2": 27.4, "lowest_plasma_frequency_eV": 1.67, "highest_plasma_frequency_eV": 2.12, "resistivity_times_mean_free_path_along_best_axis_1e-16_ohm_m2": 24.1, "resistivity_times_mean_free_path_along_worst_axis_1e-16_ohm_m2": 38.1, "spin_polarisation_of_current_percent": 20}, "structure": {"cell": {"a": 6.782, "c": 13.517}, "sites": [["Sc", "4c", 0, 0, 0], ["Sc", "16l", 0.1747, 0.6747, 0.145], ["Fe", "8h", 0.3837, 0.8837, 0], ["Cu", "4a", 0, 0, 0.25]], "relaxed_in": "r²SCAN", "starting_structure": "a guess, made by putting other elements into a known structure and scaling its cell"}, "ground_state": {"method": "r²SCAN", "program": "dft", "energy_above_hull_meV_per_atom": 109, "magnetic_order": "ferromagnetic", "kind_of_order_is_decided_in_this_method": false}, "notes_on_the_results": {"notes": ["The plasma frequency is 2.12 eV in the ab plane and 1.67 along c, with a root mean square of 1.98.", "The resistivity times λ is 24.1 × 10⁻¹⁶ Ω m² in the ab plane and 38.1 along c, with a harmonic mean of 27.4.", "The mean plasma frequency is 1.53 eV for the majority spin and 1.26 eV for the minority spin, which add in squares. In these sums the two spins have 0.36 and 0.35 states per eV and atom, with root-mean-square velocities of 2.21 and 1.83 × 10⁵ m/s. With one relaxation time, the current's spin polarisation is 20%, in favour of the majority spin.", "The remaining notes are on the crystal's structure and ground state.", "The magnetic order is undecided, since the lowest states are too close to rank with confidence."]}, "run_times": {"this_property": ["r²SCAN single point with band energies, 5 runs (16 atoms, 288 k-points, spin-polarised): from 33 s (bands at 84 k-points) to 68 s (bands at 320 k-points) on 16 vCPUs, summing to 4.0 min.", "BoltzTraP2, band interpolation and Boltzmann transport, 3 runs (16 atoms): from 4 s (22 bands, 30 irreducible k-points) to 5 s (22 bands, 180 irreducible k-points) on 4 vCPUs (AMD EPYC), summing to 14 s.", "Together these used 65 vCPU-minutes."]}}